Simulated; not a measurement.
{"formula": "Ta3Fe", "space_group": "Pm-3n", "property": "electric field gradients and quadrupole couplings", "method": {"name": "r²SCAN", "program": "dft", "known_error": "In our tests on 74 crystals, none a known magnet or with a U, 83 quadrupole couplings lay typically 10% from the measured ones, but small ones can be far off, and in four salts with nearly degenerate d orbitals Fe's Mössbauer splittings were mostly 1.6 to 3 times too large."}, "notes": ["The gradients are for atoms at rest. Vzz is the tensor's principal value of largest size. A coupling is the size of eQVzz/h, for the isotope's tabulated quadrupole moment Q (Stone, IAEA, INDC(NDS)-0833, 2021).", "Spin–orbit coupling is left out, which can move the gradients at and beside Ta. In our tests it moved some heavy elements' by next to nothing, and Bi's in Bi₂Se₃ by over half.", "The gradients are those of the magnetic state, whose order, uneven filling of the orbitals or slight distortion can give a site a gradient or an asymmetry that the structure's symmetry forbids. Where it makes a site's atoms differ, the largest is given. An NQR line leaves out the hyperfine field of that order, which would split it.", "The remaining notes are on the crystal's structure and ground state.", "r²SCAN puts the magnetic metals Cr, Fe and Co too low in energy beside many of their compounds, so one that has been made can seem unstable, most of all where that element is among its competing phases.", "r²SCAN can give a metal moments that are too large, or that the real one lacks, and can choose the wrong order."], "caution": "The crystal's structure or ground state is in some doubt; see the notes after the results.", "values": {"sites": {"Ta": {"Vzz_1e21_V_per_m2": 30.5, "asymmetry": 0.02, "Vzz_axis": "along ⟨100⟩ (towards a neighbouring Ta)", "isotope": "181Ta", "quadrupole_coupling_size_MHz": 2335, "highest_NQR_line_MHz": 500}, "Fe": {"Vzz_1e21_V_per_m2": 0.0}}}, "structure": {"cell": {"a": 5.088}, "sites": [["Ta", "6c", 0.25, 0, 0.5], ["Fe", "2a", 0, 0, 0]], "relaxed_in": "r²SCAN", "starting_structure": "a calculated one from the Alexandria database"}, "ground_state": {"method": "r²SCAN", "program": "dft", "energy_above_hull_meV_per_atom": 65, "magnetic_order": "antiferromagnetic"}, "notes_on_the_results": {"notes": ["Among the atoms of Ta, Vzz lies along 3 different directions.", "By Löwdin's projections, Ta's d orbitals hold 4.19 electrons, and dxy + dx²−y² − (dxz + dyz)/2 − dz² is −0.29, with z along the axis of Vzz. These counts move charge from anions to cations, so they compare only between sites with like neighbours, and to about 0.03 electron. A positive imbalance makes Vzz more positive, but uneven p orbitals, which aren't counted, often outweigh it.", "The remaining notes are on the crystal's structure and ground state.", "Another structure of this formula, one from Alexandria in space group P4/mmm, lies 21 meV per atom below the crystal."]}, "run_times": {"this_property": ["r²SCAN single point with electric field gradients, 2 runs (16 atoms, spin-polarised): 30 s (7×7×7 k-mesh) and 33 s (9×9×9 k-mesh) on 16 vCPUs.", "r²SCAN single point (16 atoms, 7×7×7 k-mesh, spin-polarised): 21 s on 16 vCPUs (AMD EPYC).", "Together these used 22 vCPU-minutes."]}}